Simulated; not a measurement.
{"subject": "A step of wet etching: the Si–Si bond of SiH₃–SiH₃, attacked in water by HF, with 6 further water molecules", "context": "The cluster is a free molecule that stands for one site of silicon, with no lattice to hold it. The etchant is met in dilute HF. Clusters and etchants are crossed systematically, so this needn't be a workable etch, and one step's rate isn't a film's etch rate.", "cluster_smiles": "[SiH3:1][SiH3:2]", "etchant_smiles": "[FH:3]", "numbered_atoms": "1 is the centre, 2 leaves it, and 3 or an atom like it attacks. Protons on N, O, S and halogens are free to move, so the names are of the starting forms.", "total_charge": 0, "method": {"search": "A learned potential (OrbMol-v2), with a correction for the solvent that we fitted to DFT, searched at random for the complexes, intermediates and saddles, with protons passing directly or by way of the other molecules. It kept only paths on which the named etchant breaks the named bond, though a water may bind the centre too, and which leave the cluster's other bonds whole. So an attack by another of the molecules, on another bond or on a capping group may be faster. Most of that search ran on a quicker network that we taught to copy the potential, which then refined the lowest. All structures are closed shells, so no path by way of radicals, or of the solid's own electrons and holes, was searched.", "structures_and_vibrations": "B3LYP-D4 in PySCF, in a C-PCM continuum of water with SMD's radii (but at least 2 Å for metals), then converged the lowest candidates, followed each saddle downhill to both its ends by relaxations in short steps, and gave the vibrations, by differences of its forces. Its basis is def2-SVP on H to F, and def2-TZVP on heavier atoms without the main groups' f functions, with diffuse functions on N, chalcogens and halogens. Every structure, vibration and energy here is from DFT or beyond. ", "energies": "Final energies are single points by PySCF, in the def2-TZVPD basis with density fitting, in SMD's continuum of water at 25 °C, with SMD18's radii for Br and I and at least 2 Å for each metal. Elements past Kr have def2's scalar-relativistic core potentials, and there is no other relativity, no spin–orbit coupling and no counterpoise correction. The second continuum is C-PCM, with 1.2 times the van der Waals radii (1.32 Å for H, and at least 2.4 Å for metals) and no surface tensions. The values in a vacuum are on the same structures. There most ions with two or more negative charges don't bind their last electrons, which only the basis holds in. CCSD(T) is a composite estimate of its basis limit in a vacuum, with ωB97M-V's solvation energy added: Hartree–Fock in quadruple zeta, MP2's correlation extrapolated from triple and quadruple zeta (both by PySCF), and Psi4's DLPNO-CCSD(T) less its local MP2 in triple zeta, with its normal cut-offs, but for a tight one on pairs and looser ones on triples. The bases are jun-cc-pV(n+d)Z for H, B to F and Al to Cl, cc-pwCVnZ for the d block, and aug-cc-pwCVnZ less its highest diffuse shell for the heavier p block, with core potentials from Cu on. The d block's outer cores and the heavier p block's d shells are correlated, and other cores are frozen. On 14 small reactions of ours, the local approximation was 0.014 eV (0.6% of their mean size) from canonical CCSD(T) on average, and at most 0.04 eV (3%), and bound every complex a little too weakly.", "charges_and_bond_orders": "Charges, Wiberg's bond orders (both in intrinsic atomic orbitals) and frontier levels are ωB97M-V's in SMD. Atoms are numbered by their lines in that point's own structure, and angles are in degrees.", "free_energies": "A free energy adds to each method's energy the zero-point and thermal terms of a rigid rotor and harmonic oscillator, with Grimme's free-rotor entropy for soft modes, at 1 mol/L. Each state is the lowest arrangement that was found for it, with no symmetry number or entropy of conformers, so values are for one bond. Changes of conformer and of hydrogen bonds, the moves of protons away from an intermediate's centre or within the reactants' and products' complexes, and a metal's uptake of water are all taken to be fast.", "barriers_and_rates": "The barrier is the largest rise in free energy along the path, from the separate reactants, their complex, or any intermediate that is reached before that rise's top. B3LYP-D4, with estimated thermal terms, judges which minima off the path are so reached. But where such a minimum seemed deep enough to raise the barrier, and its way in lay within about 30 kJ/mol of that top, ωB97M-V at 25 °C settles it for all methods. Every method's barrier is along the path that is lowest by ωB97M-V, which needn't be its own lowest. Rates are Eyring's, with no tunnelling or recrossing. The continuum is that of pure water at 25 °C at every temperature, which is a rough stand-in for a hot or concentrated bath, and its own entropy is counted in the energy. Bringing molecules together costs a gas's entropy here, so a barrier from the separate reactants probably grows too fast with temperature, by roughly 15 kJ/mol in 100 K, and these rates give no reliable activation energy."}, "known_errors": "These calculations missed their check against measurements, in every method. On 31 measured rates of molecules in water, ωB97M-V's barriers are 13 kJ/mol (17%) off on average, which is over a hundredfold in rate. It orders 49 of 53 clearly different pairs of molecules' rates rightly, but its differences are about as far off as the measured ones are large. Against 19 etch rates of Si, Ge and their compounds, each taken as one site's barrier, it's 27 kJ/mol (30%) off, and orders only 16 of 21 clear pairs rightly, so it doesn't predict selectivities. Its 22 activation energies are 30 kJ/mol (51%) too low on average. No molecule tested an oxidation, fluoride's attack on Si, or any bond of Si or Ge but Si–O, and nothing tested HfO₂, ZrO₂, a low-k film or any III–V compound but AlN. For Si–Si and Si–H bonds, ωB97M-V's barriers are 4 kJ/mol (5%) off on average against five etch rates of silicon, in baths with no oxidant. In our own tests, three new searches in place of the one, with an earlier and less thorough way of following them up, moved 102 barriers by 4 kJ/mol (6%) on average, 13 of them by over 10, and by at most 26. Converging and vibrating the structures again in a triple-zeta basis on every atom moved 21 smaller cases' barriers by 1.2 kJ/mol (1.4%) on average, and by at most 4. The forces leave out the grid's response. Adding it, on a finer grid, moved 34 structures' free energies by 0.3 kJ/mol on average (0.4% of a typical barrier), and by at most 3.", "separate_reactants": {"about": "The zero of every level is the cluster alone at 1 mol/L, and the etchant together with its waters at 1 mol/L, each in the continuum.", "cluster": {"centre": "Si1", "centre's_charge": 0.39, "centre's_neighbours": [{"atoms": "Si1–Si2", "group": "SiH₃, which leaves", "length_ang": 2.348, "bond_order": 1.01, "charge": 0.39}, {"atoms": "Si1–H3", "group": "H", "length_ang": 1.487, "bond_order": 0.96, "charge": -0.13, "angle_from_the_leaving_atom": 110}, {"atoms": "Si1–H4", "group": "H", "length_ang": 1.487, "bond_order": 0.96, "charge": -0.13, "angle_from_the_leaving_atom": 110}, {"atoms": "Si1–H5", "group": "H", "length_ang": 1.487, "bond_order": 0.96, "charge": -0.13, "angle_from_the_leaving_atom": 110}], "highest_filled_eV": -10.248, "lowest_empty_eV": 1.155}, "etchant_with_its_waters": {"molecules": "HF + 6 H₂O", "highest_filled_eV": -11.589}}, "mechanism": "associative: the centre takes a new group, and the bond breaks afterwards", "lowest_path_found": [{"point": "the reactants' complex", "molecules": "Si₂H₆ + HF + 6 H₂O", "free_energy_at_25_C_kJ_per_mol": {"ωB97M-V": 29.7, "PBE0-D3(BJ)": 29.6, "r²SCAN-D4": 29.6, "LC-ωPBE-D3(BJ)": 28.6, "CCSD(T)": 32.5, "ωB97M-V in C-PCM": 36.8}, "energy_without_thermal_terms_by_ωB97M-V_kJ_per_mol": -19.8, "centre": "Si1", "centre's_charge": 0.38, "centre's_neighbours": [{"atoms": "Si1–Si2", "group": "SiH₃, which leaves", "length_ang": 2.348, "bond_order": 1.01, "charge": 0.38}, {"atoms": "Si1–H10", "group": "H", "length_ang": 1.488, "bond_order": 0.96, "charge": -0.13, "angle_from_the_leaving_atom": 110}, {"atoms": "Si1–H11", "group": "H", "length_ang": 1.487, "bond_order": 0.96, "charge": -0.13, "angle_from_the_leaving_atom": 110}, {"atoms": "Si1–H12", "group": "H", "length_ang": 1.482, "bond_order": 0.96, "charge": -0.13, "angle_from_the_leaving_atom": 111}]}, {"point": "saddle 1", "what": "Between the two ends of its descents, Si1–F3 forms.", "unstable_mode_per_cm": "86i", "that_mode_mostly_changes": ["Si1–F3"], "free_energy_at_25_C_kJ_per_mol": {"ωB97M-V": 81.0, "PBE0-D3(BJ)": 81.8, "r²SCAN-D4": 78.7, "LC-ωPBE-D3(BJ)": 82.1, "CCSD(T)": 95.7, "ωB97M-V in C-PCM": 94.1}, "energy_without_thermal_terms_by_ωB97M-V_kJ_per_mol": 21.1, "centre": "Si1", "centre's_charge": 0.47, "centre's_neighbours": [{"atoms": "Si1–Si2", "group": "SiH₃, which leaves", "length_ang": 2.338, "bond_order": 1.0, "charge": 0.37}, {"atoms": "Si1–F3", "group": "F", "length_ang": 2.251, "bond_order": 0.14, "charge": -0.72, "hydrogen_bonds_accepted": 1, "angle_from_the_leaving_atom": 77}, {"atoms": "Si1–H10", "group": "H", "length_ang": 1.483, "bond_order": 0.95, "charge": -0.14, "angle_from_the_leaving_atom": 117}, {"atoms": "Si1–H11", "group": "H", "length_ang": 1.534, "bond_order": 0.83, "charge": -0.24, "angle_from_the_leaving_atom": 102}, {"atoms": "Si1–H12", "group": "H", "length_ang": 1.481, "bond_order": 0.94, "charge": -0.15, "angle_from_the_leaving_atom": 119}]}, {"point": "intermediate 1", "what": "an adduct", "molecules": "Si₂H₆F⁻ + H₃O⁺ + 5 H₂O", "free_energy_at_25_C_kJ_per_mol": {"ωB97M-V": 70.4, "PBE0-D3(BJ)": 69.1, "r²SCAN-D4": 67.0, "LC-ωPBE-D3(BJ)": 73.4, "CCSD(T)": 83.0, "ωB97M-V in C-PCM": 83.4}, "energy_without_thermal_terms_by_ωB97M-V_kJ_per_mol": 9.4, "centre": "Si1", "centre's_charge": 0.58, "centre's_neighbours": [{"atoms": "Si1–Si2", "group": "SiH₃, which leaves", "length_ang": 2.348, "bond_order": 0.98, "charge": 0.33}, {"atoms": "Si1–F3", "group": "F", "length_ang": 1.891, "bond_order": 0.28, "charge": -0.68, "hydrogen_bonds_accepted": 1, "angle_from_the_leaving_atom": 92}, {"atoms": "Si1–H10", "group": "H", "length_ang": 1.491, "bond_order": 0.92, "charge": -0.17, "angle_from_the_leaving_atom": 119}, {"atoms": "Si1–H11", "group": "H", "length_ang": 1.586, "bond_order": 0.73, "charge": -0.29, "angle_from_the_leaving_atom": 89}, {"atoms": "Si1–H12", "group": "H", "length_ang": 1.489, "bond_order": 0.92, "charge": -0.18, "angle_from_the_leaving_atom": 122}]}, {"point": "saddle 2", "what": "Between the two ends of its descents, Si1–Si2 breaks, H17 moves from O4 to O8 and H25 moves from O8 to Si2.", "unstable_mode_per_cm": "620i", "that_mode_mostly_changes": ["Si2–H25", "O8–H25"], "free_energy_at_25_C_kJ_per_mol": {"ωB97M-V": 94.1, "PBE0-D3(BJ)": 102.7, "r²SCAN-D4": 96.3, "LC-ωPBE-D3(BJ)": 110.9, "CCSD(T)": 103.9, "ωB97M-V in C-PCM": 103.7}, "energy_without_thermal_terms_by_ωB97M-V_kJ_per_mol": 55.0, "centre": "Si1", "centre's_charge": 1.03, "centre's_neighbours": [{"atoms": "Si1–Si2", "group": "SiH₃, which leaves", "length_ang": 3.389, "bond_order": 0.11, "charge": -0.09}, {"atoms": "Si1–F3", "group": "F", "length_ang": 1.652, "bond_order": 0.57, "charge": -0.6, "hydrogen_bonds_accepted": 0, "angle_from_the_leaving_atom": 174}, {"atoms": "Si1–H10", "group": "H", "length_ang": 1.476, "bond_order": 0.92, "charge": -0.15, "angle_from_the_leaving_atom": 68}, {"atoms": "Si1–H11", "group": "H", "length_ang": 1.473, "bond_order": 0.92, "charge": -0.17, "angle_from_the_leaving_atom": 77}, {"atoms": "Si1–H12", "group": "H", "length_ang": 1.469, "bond_order": 0.92, "charge": -0.17, "angle_from_the_leaving_atom": 80}], "other_changing_bonds": [{"atoms": "Si2–H25", "length_ang": 1.985, "bond_order": 0.4}, {"atoms": "O4–H17", "length_ang": 1.546, "bond_order": 0.19}, {"atoms": "O8–H17", "length_ang": 1.029, "bond_order": 0.65}, {"atoms": "O8–H25", "length_ang": 1.138, "bond_order": 0.5}]}, {"point": "the products' complex", "molecules": "SiH₅OF + SiH₄ + 5 H₂O", "free_energy_at_25_C_kJ_per_mol": {"ωB97M-V": -61.3, "PBE0-D3(BJ)": -30.8, "r²SCAN-D4": -41.2, "LC-ωPBE-D3(BJ)": -42.3, "CCSD(T)": -55.7, "ωB97M-V in C-PCM": -54.8}, "energy_without_thermal_terms_by_ωB97M-V_kJ_per_mol": -108.8, "centre": "Si1", "centre's_charge": 1.05, "centre's_neighbours": [{"atoms": "Si1–Si2", "group": "SiH₄, which leaves", "length_ang": 4.147, "bond_order": 0, "charge": 0.58}, {"atoms": "Si1–F3", "group": "F", "length_ang": 1.669, "bond_order": 0.54, "charge": -0.64, "hydrogen_bonds_accepted": 0}, {"atoms": "Si1–O8", "group": "OH₂", "length_ang": 2.377, "bond_order": 0.19, "charge": -0.72, "hydrogen_bonds_accepted": 1}, {"atoms": "Si1–H10", "group": "H", "length_ang": 1.472, "bond_order": 0.91, "charge": -0.19}, {"atoms": "Si1–H11", "group": "H", "length_ang": 1.474, "bond_order": 0.92, "charge": -0.18}, {"atoms": "Si1–H12", "group": "H", "length_ang": 1.474, "bond_order": 0.92, "charge": -0.17}], "imaginary_modes_counted_as_real_per_cm": ["17i"]}], "barrier": {"at_25_C_kJ_per_mol": {"ωB97M-V": 94.1, "PBE0-D3(BJ)": 102.7, "r²SCAN-D4": 96.3, "LC-ωPBE-D3(BJ)": 110.9, "CCSD(T)": 103.9, "ωB97M-V in C-PCM": 103.7}, "range_over_the_methods_kJ_per_mol": 16.8, "that_range_as_percent_of_ωB97M-V's_barrier": 18, "by_ωB97M-V_it_runs": "from the separate reactants to saddle 2", "its_parts_by_ωB97M-V_kJ_per_mol": {"energy_in_a_vacuum": 75.2, "the_continuum": -20.2, "zero_point_energy": -3.5, "thermal_enthalpy": 4.5, "minus_T_times_entropy": 38.1}, "the_same_rise_by_the_structures'_B3LYP-D4_kJ_per_mol": 117.2}, "rates": [{"celsius": 25, "barrier_by_ωB97M-V_kJ_per_mol": 94.1, "log10_of_the_rate_per_second_with_1_mol_per_L_of_etchant": {"ωB97M-V": -3.7, "PBE0-D3(BJ)": -5.2, "r²SCAN-D4": -4.1, "LC-ωPBE-D3(BJ)": -6.6, "CCSD(T)": -5.4, "ωB97M-V in C-PCM": -5.4}, "log10_of_the_dilute_rate_constant_from_the_separate_reactants_by_ωB97M-V_L_per_mol_s": -3.7}, {"celsius": 80, "barrier_by_ωB97M-V_kJ_per_mol": 101.7, "log10_of_the_rate_per_second_with_1_mol_per_L_of_etchant": {"ωB97M-V": -2.2, "PBE0-D3(BJ)": -3.5, "r²SCAN-D4": -2.5, "LC-ωPBE-D3(BJ)": -4.7, "CCSD(T)": -3.6, "ωB97M-V in C-PCM": -3.6}}], "another_path": {"mechanism": "associative: the centre takes a new group, and the bond breaks afterwards", "points": ["the reactants' complex", "saddle 1", "intermediate 1", {"point": "held point 1", "what": "No lower saddle was found for this part, in which Si1–Si2 breaks. In its place this is the structure relaxed with Si1–Si2 held apart, from which DFT falls to the bonded side when it's let go.", "force_left_on_that_bond_eV_per_ang": 0.11, "free_energy_at_25_C_kJ_per_mol": {"ωB97M-V": 103.5, "PBE0-D3(BJ)": 113.1, "r²SCAN-D4": 109.2, "LC-ωPBE-D3(BJ)": 125.3, "CCSD(T)": 113.1, "ωB97M-V in C-PCM": 116.8}, "energy_without_thermal_terms_by_ωB97M-V_kJ_per_mol": 58.2, "note": "By ωB97M-V, with the thermal terms, it lies under a neighbouring minimum, and so is no barrier from that side.", "centre": "Si1", "centre's_charge": 1.07, "centre's_neighbours": [{"atoms": "Si1–Si2", "group": "SiH₃, which leaves", "length_ang": 4.216, "bond_order": 0, "charge": -0.28}, {"atoms": "Si1–F3", "group": "F", "length_ang": 1.642, "bond_order": 0.6, "charge": -0.59, "hydrogen_bonds_accepted": 1, "angle_from_the_leaving_atom": 163}, {"atoms": "Si1–H10", "group": "H", "length_ang": 1.476, "bond_order": 0.92, "charge": -0.17, "angle_from_the_leaving_atom": 57}, {"atoms": "Si1–H11", "group": "H", "length_ang": 1.47, "bond_order": 0.92, "charge": -0.17, "angle_from_the_leaving_atom": 77}, {"atoms": "Si1–H12", "group": "H", "length_ang": 1.477, "bond_order": 0.93, "charge": -0.16, "angle_from_the_leaving_atom": 87}], "other_imaginary_modes_counted_as_real_per_cm": ["19i"]}, {"point": "intermediate 2", "what": "an intermediate with the bond broken and a new group on the centre", "molecules": "SiH₃F + SiH₃⁻ + H₃O⁺ + 5 H₂O", "free_energy_at_25_C_kJ_per_mol": {"ωB97M-V": 107.0, "PBE0-D3(BJ)": 118.3, "r²SCAN-D4": 113.2, "LC-ωPBE-D3(BJ)": 130.9, "CCSD(T)": 121.5, "ωB97M-V in C-PCM": 119.9}, "energy_without_thermal_terms_by_ωB97M-V_kJ_per_mol": 47.4, "centre": "Si1", "centre's_charge": 1.06, "centre's_neighbours": [{"atoms": "Si1–Si2", "group": "SiH₃, which leaves", "length_ang": 3.995, "bond_order": 0, "charge": -0.26}, {"atoms": "Si1–F3", "group": "F", "length_ang": 1.661, "bond_order": 0.55, "charge": -0.63, "hydrogen_bonds_accepted": 0, "angle_from_the_leaving_atom": 91}, {"atoms": "Si1–H10", "group": "H", "length_ang": 1.473, "bond_order": 0.92, "charge": -0.17, "angle_from_the_leaving_atom": 73}, {"atoms": "Si1–H11", "group": "H", "length_ang": 1.47, "bond_order": 0.91, "charge": -0.18, "angle_from_the_leaving_atom": 49}, {"atoms": "Si1–H12", "group": "H", "length_ang": 1.476, "bond_order": 0.92, "charge": -0.17, "angle_from_the_leaving_atom": 162}]}, {"point": "saddle 3", "what": "Between the two ends of its descents, Si1–O9 goes from 2.45 to 2.40 Å, H21 moves from O6 to O7 and H24 moves from O7 to Si2.", "unstable_mode_per_cm": "1124i", "that_mode_mostly_changes": ["O7–H24", "Si2–H24"], "free_energy_at_25_C_kJ_per_mol": {"ωB97M-V": 103.8, "PBE0-D3(BJ)": 108.5, "r²SCAN-D4": 98.9, "LC-ωPBE-D3(BJ)": 119.1, "CCSD(T)": 119.6, "ωB97M-V in C-PCM": 111.1}, "energy_without_thermal_terms_by_ωB97M-V_kJ_per_mol": 63.0, "note": "By ωB97M-V, with the thermal terms, it lies under a neighbouring minimum, and so is no barrier from that side.", "centre": "Si1", "centre's_charge": 1.06, "centre's_neighbours": [{"atoms": "Si1–Si2", "group": "SiH₃, which leaves", "length_ang": 4.106, "bond_order": 0, "charge": -0.06}, {"atoms": "Si1–F3", "group": "F", "length_ang": 1.665, "bond_order": 0.54, "charge": -0.63, "hydrogen_bonds_accepted": 0, "angle_from_the_leaving_atom": 80}, {"atoms": "Si1–O9", "group": "OH₂", "length_ang": 2.436, "bond_order": 0.17, "charge": -0.72, "hydrogen_bonds_accepted": 1, "angle_from_the_leaving_atom": 100}, {"atoms": "Si1–H10", "group": "H", "length_ang": 1.474, "bond_order": 0.92, "charge": -0.18, "angle_from_the_leaving_atom": 85}, {"atoms": "Si1–H11", "group": "H", "length_ang": 1.475, "bond_order": 0.92, "charge": -0.17, "angle_from_the_leaving_atom": 158}, {"atoms": "Si1–H12", "group": "H", "length_ang": 1.47, "bond_order": 0.91, "charge": -0.18, "angle_from_the_leaving_atom": 43}], "other_changing_bonds": [{"atoms": "Si2–H24", "length_ang": 1.902, "bond_order": 0.49}, {"atoms": "O6–H21", "length_ang": 1.108, "bond_order": 0.53}, {"atoms": "O7–H21", "length_ang": 1.345, "bond_order": 0.32}, {"atoms": "O7–H24", "length_ang": 1.185, "bond_order": 0.45}]}, "the products' complex"], "barrier_at_25_C_kJ_per_mol": {"ωB97M-V": 107.0, "PBE0-D3(BJ)": 118.3, "r²SCAN-D4": 113.2, "LC-ωPBE-D3(BJ)": 130.9, "CCSD(T)": 121.5, "ωB97M-V in C-PCM": 119.9}}, "net_reaction": {"about": "That bond's reaction with the neutral reagent, between separate molecules in the continuum with no explicit water, each at 1 mol/L but for water, which is pure. Against eight measured equilibria, ωB97M-V's net reactions are 28 kJ/mol (109%) too favourable for the four in which HF replaces a borate's OH, and 6 (47%) off on average for the rest. Against the NBS tables (Wagman et al., J. Phys. Chem. Ref. Data 11, Suppl. 2, 1982), ωB97M-V in SMD hydrates a lone HF 14 kJ/mol (43%) too weakly, and a water 4 kJ/mol (16%) too strongly, which by itself makes the side with HF too high.", "smiles": "F + [SiH3][SiH3] >> F[SiH3] + [SiH4]", "free_energy_at_25_C_kJ_per_mol": {"ωB97M-V": -116.2, "PBE0-D3(BJ)": -93.1, "r²SCAN-D4": -108.8, "LC-ωPBE-D3(BJ)": -101.3, "CCSD(T)": -111.1, "ωB97M-V in C-PCM": -117.5}, "energy_without_thermal_terms_by_ωB97M-V_kJ_per_mol": -111.5}, "other_saddles_or_held_points": {"about": "These are the structures' own B3LYP-D4 energies, with no thermal terms, above the reactants' complex. None is on the paths above.", "list": [{"between": ["the reactants' complex", "intermediate 2"], "is_a_saddle": false, "energy_kJ_per_mol": 99.3, "changing_bonds_ang": ["Si–Si 4.22"]}]}, "starts_in_the_search": 8792, "series": ["Si–SiH₃, with H or SiH₃ on the centre, in which what changes is the number of SiH₃ groups on the centre", "Si–SiH₃, with H or OH on the centre, in which what changes is the number of OH groups on the centre", "Si–SiH₃, with H or F on the centre, in which what changes is the number of F groups on the centre", "MH₃–M′H₃, in which what changes is the elements M and M′", "Si–SiH₃, with H or NH₂ on the centre, in which what changes is the number of NH₂ groups on the centre", "SiH₃–SiH₃ with each etchant"], "structures_ang": {"the separate cluster": ["Si 0.959 0.636 -0.232", "Si -0.959 -0.636 0.233", "H 0.786 1.385 -1.506", "H 1.211 1.614 0.860", "H 2.148 -0.247 -0.360", "H -1.225 -1.594 -0.873", "H -0.777 -1.407 1.492", "H -2.143 0.249 0.387"], "the reactants' complex": ["Si -1.886 -0.361 1.920", "Si -2.932 1.388 0.754", "F 0.521 -2.934 -0.863", "O -1.218 -1.184 -1.958", "O 2.480 -1.718 -0.340", "O 0.062 1.155 -1.504", "O 2.216 -0.389 1.972", "O 1.078 1.857 0.952", "O 2.618 0.344 -2.059", "H -2.871 -1.443 2.188", "H -1.367 0.131 3.224", "H -0.760 -0.932 1.144", "H -4.161 1.809 1.480", "H -2.034 2.566 0.639", "H -3.324 0.950 -0.611", "H 1.415 -2.376 -0.613", "H -0.644 -1.865 -1.537", "H -2.084 -1.282 -1.536", "H 2.572 -0.979 -1.006", "H 2.379 -1.264 0.545", "H -0.475 0.331 -1.649", "H -0.376 1.852 -2.015", "H 1.751 0.435 1.675", "H 1.598 -0.827 2.577", "H 0.631 1.625 0.103", "H 0.413 2.330 1.473", "H 2.699 0.079 -2.988", "H 1.700 0.703 -1.968"], "saddle 1": ["Si -0.913 -0.571 2.330", "Si -1.317 -1.902 0.452", "F -2.553 0.536 1.257", "O 1.084 2.332 0.151", "O 2.317 0.194 -0.462", "O 2.416 -1.551 1.470", "O -0.974 0.890 -2.908", "O 1.179 -0.685 -2.562", "O -1.507 2.009 -0.476", "H -1.931 -0.601 3.409", "H 0.216 -1.333 3.035", "H -0.231 0.731 2.146", "H -2.698 -2.459 0.493", "H -1.172 -1.144 -0.815", "H -0.392 -3.072 0.361", "H -1.202 1.314 -2.041", "H 1.129 2.487 1.107", "H 0.111 2.240 -0.053", "H 1.801 1.046 -0.176", "H 2.303 -0.486 0.292", "H 1.679 -1.500 2.112", "H 2.373 -2.455 1.117", "H 0.838 -1.584 -2.438", "H -0.795 1.626 -3.512", "H 1.845 -0.202 -1.295", "H 0.372 -0.116 -2.709", "H -2.014 2.834 -0.509", "H -1.963 1.421 0.224"], "intermediate 1": ["Si -1.074 -0.491 2.027", "Si -1.435 -2.016 0.280", "F -2.381 0.690 1.340", "O 1.185 2.545 -0.047", "O 2.401 0.329 -0.441", "O 2.376 -1.318 1.553", "O -1.098 0.492 -2.774", "O 1.260 -0.759 -2.437", "O -1.435 2.135 -0.609", "H -1.901 -0.586 3.264", "H 0.028 -1.474 2.606", "H -0.100 0.627 1.895", "H -1.978 -3.286 0.850", "H -2.367 -1.607 -0.811", "H -0.143 -2.383 -0.369", "H -1.817 -0.159 -2.738", "H 1.252 2.838 0.875", "H 0.212 2.438 -0.220", "H 1.898 1.206 -0.237", "H 2.358 -0.293 0.367", "H 1.499 -1.381 2.005", "H 3.000 -1.052 2.247", "H 1.054 -1.681 -2.214", "H -1.262 1.090 -2.003", "H 1.931 -0.131 -1.242", "H 0.374 -0.319 -2.564", "H -1.986 2.920 -0.743", "H -1.853 1.625 0.138"], "saddle 2": ["Si 1.368 1.210 0.901", "Si 1.310 -1.885 2.281", "F 1.460 2.777 0.389", "O -2.154 -1.003 -0.369", "O -2.184 1.329 -1.814", "O -2.119 -0.394 2.337", "O 0.420 2.191 -2.335", "O 0.240 -1.912 -0.635", "O 1.402 -0.421 -2.472", "H 1.544 1.253 2.366", "H 2.470 0.526 0.203", "H 0.028 0.773 0.487", "H 1.365 -3.362 2.604", "H 2.617 -1.424 2.882", "H 0.346 -1.428 3.364", "H -2.661 2.049 -1.375", "H -0.724 -1.560 -0.555", "H -2.195 -0.771 0.590", "H -1.278 1.682 -1.970", "H -2.183 -0.141 -0.854", "H -1.272 -0.729 2.683", "H -2.795 -0.849 2.863", "H 0.810 2.762 -1.651", "H 0.506 2.691 -3.163", "H 0.710 -1.769 0.392", "H 0.706 -1.335 -1.322", "H 1.070 0.507 -2.473", "H 1.194 -0.767 -3.353"], "the products' complex": ["Si 0.614 0.264 2.233", "Si -1.248 -3.228 0.994", "F -0.504 -0.078 3.424", "O -1.440 2.831 0.209", "O -2.273 0.553 -1.081", "O 0.042 0.229 -2.550", "O 1.925 -1.335 -1.350", "O 2.173 0.710 0.494", "O 0.967 2.453 -1.122", "H -0.139 -0.118 1.028", "H 1.725 -0.625 2.622", "H 0.822 1.705 2.459", "H -0.688 -2.981 2.345", "H -1.900 -4.561 0.963", "H -2.249 -2.181 0.672", "H 0.000 0.081 -3.507", "H 0.146 2.701 -0.634", "H -1.827 2.023 -0.214", "H -2.363 -0.196 -0.472", "H -1.468 0.353 -1.616", "H 0.699 -0.424 -2.196", "H 0.658 1.776 -1.765", "H 1.529 -2.101 -0.907", "H -0.154 -3.191 -0.007", "H 2.102 -0.686 -0.630", "H 3.038 1.023 0.800", "H -1.986 3.567 -0.105", "H 1.799 1.435 -0.088"], "held point 1": ["Si -1.764 0.195 1.326", "Si -0.521 -3.625 0.045", "F -2.398 1.709 1.358", "O 1.809 2.315 0.733", "O 2.235 -0.104 -0.046", "O 1.600 -1.759 1.802", "O -1.082 1.398 -2.255", "O 0.621 -0.678 -1.924", "O -0.578 3.274 -0.267", "H -2.385 -0.499 0.182", "H -0.312 0.361 1.165", "H -2.118 -0.436 2.614", "H -0.702 -3.057 -1.369", "H -0.027 -5.000 -0.393", "H -1.984 -4.002 0.255", "H -0.933 2.092 -1.571", "H 2.510 2.914 0.433", "H 0.968 2.692 0.375", "H 2.056 0.856 0.261", "H 2.012 -0.750 0.726", "H 0.913 -2.355 1.352", "H 2.332 -2.354 2.034", "H -0.050 0.049 -2.031", "H -2.019 1.162 -2.176", "H 1.575 -0.324 -0.816", "H 0.119 -1.472 -1.655", "H -1.298 3.195 0.383", "H -0.577 4.205 -0.540"], "intermediate 2": ["Si 0.898 -0.087 2.327", "Si -1.336 -2.765 0.377", "F -0.069 -0.213 3.672", "O -1.281 2.694 0.294", "O -2.222 0.518 -1.169", "O -0.012 0.412 -2.455", "O 1.152 -1.652 -1.424", "O 2.309 0.145 0.297", "O 1.124 2.225 -1.067", "H 1.631 -1.364 2.351", "H -0.084 0.080 1.246", "H 1.705 1.108 2.640", "H -1.133 -2.792 1.889", "H -2.255 -3.979 0.277", "H -2.458 -1.717 0.389", "H 0.485 1.186 -1.975", "H 1.653 1.616 -0.499", "H -1.733 3.537 0.130", "H -2.272 -0.275 -0.597", "H -1.997 1.265 -0.565", "H 0.458 -0.440 -2.142", "H -0.939 0.402 -1.999", "H 1.568 -2.332 -1.978", "H 0.410 -2.123 -0.897", "H 2.051 -0.575 -0.329", "H 3.258 0.032 0.462", "H -1.264 2.603 1.260", "H 0.353 2.488 -0.514"], "saddle 3": ["Si -1.724 0.653 1.583", "Si -0.048 -2.913 0.430", "F -3.047 -0.348 1.716", "O 0.178 2.715 -1.333", "O -1.562 -1.058 -2.433", "O 0.665 0.351 -2.306", "O 1.989 -0.858 -0.634", "O 2.438 0.722 1.531", "O 0.187 2.142 1.325", "H -1.037 0.411 2.865", "H -2.369 1.971 1.439", "H -1.059 0.121 0.384", "H 0.209 -4.405 0.480", "H -1.354 -2.914 -0.353", "H -0.600 -2.681 1.820", "H 1.042 1.643 1.466", "H 0.147 2.590 -0.350", "H -0.705 3.034 -1.579", "H -1.512 -1.696 -1.694", "H -2.354 -0.528 -2.246", "H 1.291 -0.185 -1.566", "H -0.206 -0.153 -2.366", "H 2.738 -1.329 -1.036", "H 1.258 -1.694 -0.223", "H 2.342 0.110 0.756", "H 2.439 0.144 2.310", "H 0.454 1.277 -1.942", "H 0.199 2.878 1.957"]}, "run_times": ["search by a learned potential (OrbMol-v2) plus a model of solvation (28 atoms): 903 s on 32 vCPUs (AMD EPYC).", "convergence of saddles, with the descents to their ends, by B3LYP-D4 in C-PCM water, in PySCF, 5 runs (28 atoms): 600 to 1,426 s each on 8 vCPUs (AMD EPYC, Intel Xeon).", "relaxation of the lowest candidates by B3LYP-D4 in C-PCM water, in PySCF, 4 runs (28 atoms): 353 to 503 s each on 8 vCPUs (AMD EPYC).", "vibrations by B3LYP-D4 in C-PCM water, in PySCF, 9 runs (20 to 28 atoms): 299 to 969 s each on 16 vCPUs (AMD EPYC, Intel Xeon).", "def2-TZVPD single points in PySCF, in four functionals in SMD water, and in ωB97M-V also in C-PCM and a vacuum, 14 runs (2 to 28 atoms): 11 to 1,506 s each on 4 vCPUs (AMD EPYC, Intel Xeon).", "search by a learned potential (OrbMol-v2) plus a model of solvation, 4 runs (2 to 8 atoms): 11 to 21 s each on 4 vCPUs (AMD EPYC).", "relaxation of the lowest candidates by B3LYP-D4 in C-PCM water, in PySCF, 5 runs (2 to 20 atoms): 12 to 271 s each on 4 vCPUs (AMD EPYC, Intel Xeon).", "vibrations by B3LYP-D4 in C-PCM water, in PySCF, 4 runs (2 to 8 atoms): 7 to 44 s each on 4 vCPUs (AMD EPYC).", "search by a learned potential (OrbMol-v2) plus a model of solvation (20 atoms): 680 s on 16 vCPUs (Intel Xeon)."]}